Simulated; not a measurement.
{"formula": "Ta2CTeS", "space_group": "P3m1", "property": "plasma frequency and Fermi velocity", "method": {"name": "r²SCAN+rVV10", "program": "The DFT code and BoltzTraP2 26.3.1", "known_error": "In our tests on 28 metals, its plasma frequencies missed the measured ones by 13% in the median and were mostly too high, most of all in the magnets Fe and FeSn, at 1.7 and 2.6 times the measured."}, "notes": ["BoltzTraP2 interpolated the bands from 619 irreducible k-points. The sums over the Fermi surface are at 300 K, without spin–orbit coupling. The plasma frequency is Drude's, unscreened. All electrons are taken to have one mean free path λ, which isn't calculated. Correlations that make electrons heavier are left out."], "structure": {"cell": {"a": 3.336, "c": 9.148}, "sites": [["Ta", "1a", 0, 0, 0], ["Ta", "1b", "1/3", "2/3", 0.2482], ["C", "1c", "2/3", "1/3", 0.1286], ["Te", "1a", 0, 0, 0.4749], ["S", "1b", "1/3", "2/3", 0.8272]], "relaxed_in": "r²SCAN+rVV10", "starting_structure": "a calculated one from the Open Quantum Materials Database"}, "values": {"plasma_frequency_eV": 2.17, "rms_fermi_velocity_1e5_m_per_s": 3.8, "resistivity_times_mean_free_path_1e-16_ohm_m2": 44.0, "lowest_plasma_frequency_eV": 0.61, "highest_plasma_frequency_eV": 2.62, "resistivity_times_mean_free_path_along_best_axis_1e-16_ohm_m2": 30.4, "resistivity_times_mean_free_path_along_worst_axis_1e-16_ohm_m2": 410}, "ground_state": {"method": "r²SCAN+rVV10", "program": "dft", "energy_above_hull_meV_per_atom": 0, "magnetic_order": "none"}, "notes_on_the_results": {"notes": ["The plasma frequency is 2.62 eV in the ab plane and 0.61 along c, with a root mean square of 2.17. On their own k-mesh, these sums have 0.22 states per eV and atom at the Fermi level.", "The resistivity times λ is 30.4 × 10⁻¹⁶ Ω m² in the ab plane and 410 along c, with a harmonic mean of 44.0."]}, "run_times": {"this_property": ["r²SCAN+rVV10 single point with band energies, 2 runs (5 atoms, 576 k-points): 26 s (bands at 99 k-points) and 35 s (bands at 275 k-points) on 4 vCPUs (AMD EPYC).", "r²SCAN+rVV10 single point with band energies, 3 runs (5 atoms, 576 k-points): from 8 s (bands at 320 k-points) to 13 s (bands at 619 k-points) on 16 vCPUs (AMD EPYC), summing to 32 s.", "BoltzTraP2, band interpolation and Boltzmann transport, 3 runs (5 atoms, 2 bands): from 4 s (99 irreducible k-points) to 4 s (619 irreducible k-points) on 4 vCPUs (AMD EPYC), summing to 12 s.", "Together these used 13 vCPU-minutes."]}}